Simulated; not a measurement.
{"formula": "MgMoO4", "space_group": "C2/m", "property": "relaxed structure and ground state", "method": {"name": "PBE", "program": "dft", "in_general": "The crystal is relaxed with density functional theory in a plane-wave PAW code, using PBE, a GGA functional, with spin. DFT starts from a learned potential's guess (PET-MAD or PET-OMat) where that lies near the starting structure, and from the starting structure too where the guess goes far. A few collinear magnetic orders are tried wherever a moment survives, and the relaxation keeps the starting symmetry unless such an order lowers it. All this is at 0 K, for perfectly ordered crystals, without zero-point energy, spin–orbit coupling, a Hubbard U or long-range dispersion forces."}, "structure": {"cell": {"a": 10.407, "b": 9.421, "c": 7.098, "beta": 106.48}, "sites": [["Mg", "4g", 0, 0.1801, 0], ["Mg", "4i", 0.2017, 0, 0.3592], ["Mo", "4h", 0, 0.2514, 0.5], ["Mo", "4i", 0.2714, 0, 0.9062], ["O", "4i", 0.1411, 0, 0.0388], ["O", "4i", 0.2038, 0, 0.6484], ["O", "8j", 0.0425, 0.1534, 0.3058], ["O", "8j", 0.1336, 0.3455, 0.0276], ["O", "8j", 0.1403, 0.3563, 0.607]], "relaxed_in": "PBE", "starting_structure": "a measured one from the Crystallography Open Database", "before_relaxation": {"space_group": "C2/m", "cell": {"a": 10.157, "b": 9.246, "c": 7.03, "beta": 105.9}, "sites": [["Mg", "4g", 0, 0.1766, 0], ["Mg", "4i", 0.1986, 0, 0.3593], ["Mo", "4h", 0, 0.2534, 0.5], ["Mo", "4i", 0.2712, 0, 0.9047], ["O", "4i", 0.1393, 0, 0.0383], ["O", "4i", 0.2003, 0, 0.6318], ["O", "8j", 0.0387, 0.1513, 0.3036], ["O", "8j", 0.1309, 0.3482, 0.0225], ["O", "8j", 0.1342, 0.3573, 0.6113]]}}, "values": {"volume_Å3_per_atom": 13.9, "density_g_per_cm3": 3.67, "formation_energy_eV_per_atom": -2.323, "band_gap_eV": 3.71, "least_direct_gap_eV": 3.73, "magnetic_order": "none"}, "measured": ["Measured at 293 K: a = 10.157 Å, b = 9.246 Å, c = 7.030 Å and β = 105.90° (Gemmi et al., Journal of Applied Crystallography, 2015; COD 2300504). The relaxed volume is 5.1% larger. In the measured cell, the relaxed fractional coordinates put every atom within 0.12 Å of its measured place."], "notes_on_the_results": {"notes": ["Relaxed MgMoO₄: space group C2/m, 24 atoms in the primitive cell, 13.90 Å³ per atom, 3.67 g/cm³", "Neighbours: Mg1 and Mg2 have 6 O at 2.05 to 2.21 Å [MgO₆ octahedron, angles 80 to 99°]. Mo1 and Mo2 have 4 O at 1.75 to 1.86 Å [MoO₄ tetrahedron, angles 105 to 119°]. O1 has 1 Mo at 1.86 Å and 3 Mg (1 at 2.18 and 2 at 2.21 Å). O2, O4 and O5 have 1 Mo at 1.75 to 1.76 Å and 1 Mg at 2.05 to 2.09 Å. O3 has 1 Mo at 1.82 Å and 2 Mg at 2.10 and 2.15 Å. The shortest Mg–Mg distance is 3.28 Å and Mg–Mo 3.49 Å.", "Formation energy: −2.323 eV per atom, from hcp Mg (space group P6_3/mmc), bcc Mo (space group Im-3m) and O₂ molecules.", "Magnetism: no moments survive from a start with parallel spins.", "Band gap (PBE): 3.71 eV, indirect, from the zone-boundary point k = (1, 0, 0) to Γ. The least direct gap is 3.73 eV, at Γ. Here k is in the reciprocal axes of the conventional cell."]}, "run_times": {"this_calculation": ["PBE single point, 2 runs (24 atoms): 13 s (36 k-points, spin-polarised) and 19 s (120 k-points) on 4 vCPUs (AMD EPYC).", "PBE relaxation (24 atoms, 36 k-points, 6 steps): 5 s on 16 vCPUs (AMD EPYC).", "PBE single point with band energies (24 atoms, 36 k-points, bands at 75 k-points): 8 s on 16 vCPUs (AMD EPYC).", "PBE single point with band energies (24 atoms, 36 k-points, bands at 20 k-points): 11 s on 4 vCPUs (AMD EPYC).", "Together these used 6.3 vCPU-minutes."]}}